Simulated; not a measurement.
{"formula": "Pd2Ag2Zn", "space_group": "I4/mmm", "property": "electric field gradients and quadrupole couplings", "method": {"name": "r²SCAN", "program": "our DFT code", "known_error": "In our tests on 74 crystals, 83 quadrupole couplings of various elements lay typically 10% from the measured ones, and within 25% four times in five, though small ones can be far off."}, "notes": ["The gradients are for atoms at rest. Vzz is the tensor's principal value of largest size. A coupling is the size of eQVzz/h, for the isotope's tabulated quadrupole moment Q (Stone, IAEA, INDC(NDS)-0833, 2021).", "The gradient at Pd is what is left of large parts that cancel. In our repeats of gradients over 0.3 × 10²¹ V/m² that passed our other checks, our DFT code's and VASP's sizes differed by over a quarter at 3 of 36 sites of Pd and 12 of 55 of Pt."], "caution": "Some of these results are doubtful; see the notes after them.", "values": {"sites": {"Pd": {"Vzz_1e21_V_per_m2": 2.36, "asymmetry": 0.0, "isotope": "105Pd", "quadrupole_coupling_size_MHz": 37.6, "highest_NQR_line_MHz": 11.3}, "Ag": {"Vzz_1e21_V_per_m2": -0.36, "asymmetry": 0.0}, "Zn": {"Vzz_1e21_V_per_m2": -0.83, "asymmetry": 0.0, "Vzz_axis": "along c", "isotope": "67Zn", "quadrupole_coupling_size_MHz": 2.46, "highest_NQR_line_MHz": 0.738}}}, "structure": {"cell": {"a": 2.934, "c": 17.934}, "sites": [["Pd", "4e", 0, 0, 0.4136], ["Ag", "4e", 0, 0, 0.1945], ["Zn", "2a", 0, 0, 0]], "relaxed_in": "r²SCAN", "starting_structure": "a calculated one from the Alexandria database"}, "ground_state": {"method": "r²SCAN", "program": "our DFT code", "energy_above_hull_meV_per_atom": 0, "magnetic_order": "none"}, "notes_on_the_results": {"notes": ["At Pd and Ag, a coarser mesh of k-points may change the gradient by up to a quarter, or by 0.04 × 10²¹ V/m² where it is small."]}, "run_times": {"this_property": ["Our DFT code, r²SCAN single point with electric field gradients, 2 runs (5 atoms): 17 s (2,700 k-points) and 36 s (5,400 k-points) on 4 vCPUs (AMD EPYC)."]}}